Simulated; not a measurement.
{"material": "amorphous Si₀.₉Nd₀.₁O₁.₉₅ on GaN", "family": "amorphous insulators on GaN and silicon carbide", "design": {"channel": "GaN", "host": "Si", "guest": "Nd", "share": 0.1, "nitrogen": 0}, "what": "one periodic stack of amorphous Si₀.₉Nd₀.₁O₁.₉₅ and GaN(0001), with two interfaces", "formula": "Ga120Nd4H18N120O87Si36", "method": "Quenched from the melt with the learned potential PET-MAD, and partly relaxed in r²SCAN (our DFT code) with the channel's inner planes held. The barriers use this stack's line-up, HSE06 edges for the channel, and dielectric-dependent PBE0 edges for the vibrating glass. The channel is two mirrored halves, whose backs are capped with hydrogen and face each other across a gap.", "check_against_measurements": {"summary": "Barriers for holes were compared with 18 photoemission values from three groups, mostly of simple oxides on GaN. A change of insulator within one group's values was 0.63 eV off, against 1.03 eV for predicting no change, but among the metal oxides alone it was hardly better than predicting no change. Barriers for electrons failed the same check (1.6 eV off, no better than no change), and oxynitrides, the interface's own dipole and the other properties are unchecked.", "properties": {"barrier for holes": {"bar": "missed, with an error in a change of 0.63 eV, where 0.5 was allowed and predicting no change gives 1.03", "least_change_taken_as_resolved": "0.65 eV"}}, "failed": {"barrier for electrons": "an error in a change of 1.63 eV, against a bar of 0.50 and 1.60 for predicting no change"}}, "known_limit": "Against 12 measured cases on GaN and SiC, ten of this method's conduction edges were within about 0.8 eV, as often high as low. MgO's was about 3 eV too low, and that of an oxide of Al and Ti 1.5 eV too high. So a change in the barrier for electrons between insulators was no better than predicting none. Where our DFT code holds a lanthanide's 4f shell in the core, it uses pslibrary's PAW files with an added f projector. That projector was set by agreement with VASP, so a repeat in VASP isn't wholly independent.", "caveats": ["The learned potential treated Nd as La. DFT has Nd with its 4f shell in the core, so the edges leave out any 4f levels.", "By our own rule, a cell is partly crystallised if its cations' strongest Bragg peak is over half a perfect crystal's. Glassy ones have 0.15 to 0.4 of it, and some lie between.", "The hybrid's gaps of these glasses can miss those of real films by about 2 eV either way. Silica's is 9.9 eV against a measured 8.9 (Afanas'ev and Stesmans, 2000), and MgO's barriers on GaN are 2.3 eV for holes and 0.1 for electrons, against a measured 1.2 and 2.8 (Supardan and colleagues, 2019)."], "against_photoemission": "This very pair wasn't compared. In the check's SiO₂ on GaN, the barrier for holes is within 0.1 eV of the median of 2 series of measurements (whose values span 1.2 eV). This design may miss by another amount.", "quench_ps": 13.8, "partly_crystallised": false, "strongest_bragg_peak_of_the_cations": 0.215, "barriers_ev": {"electrons": 3.49, "holes": 2.059}, "r2scan_gap_at_one_k_point_ev": 2.036, "largest_force_left_ev_angstrom": 0.113, "structure_from_learned_potential": {"lattice_angstrom": [[9.567, 5.524, 0.0], [-9.567, 5.524, 0.0], [0.0, 0.0, 48.249]], "sites_fractional": [["Ga", 0.0017, 0.498, 0.578], ["Ga", 0.1718, 0.8313, 0.5814], ["Ga", 0.0153, 0.0, 0.5858], ["Ga", 0.1716, 0.3372, 0.5799], ["Ga", 0.3382, 0.6668, 0.5834], ["Ga", 0.3403, 0.1692, 0.5825], ["Ga", 0.5062, 0.5049, 0.5826], ["Ga", 0.6758, 0.837, 0.5822], ["Ga", 0.5005, 0.9987, 0.5741], ["Ga", 0.6695, 0.3344, 0.5799], ["Ga", 0.8396, 0.664, 0.5825], ["Ga", 0.8404, 0.1667, 0.5819], ["N", 0.1724, 0.6652, 0.5688], ["N", 0.336, 0.0013, 0.5665], ["N", 0.1725, 0.1685, 0.5692], ["N", 0.3399, 0.5039, 0.568], ["N", 0.5051, 0.8335, 0.5678], ["N", 0.5027, 0.3365, 0.5688], ["N", 0.6753, 0.6696, 0.5688], ["N", 0.8454, 0.001, 0.5704], ["N", 0.6709, 0.165, 0.5684], ["N", 0.8366, 0.4995, 0.5663], ["N", 0.0046, 0.832, 0.569], ["N", 0.0013, 0.3317, 0.5662], ["Ga", 0.1683, 0.667, 0.5279], ["Ga", 0.332, 0.0004, 0.5266], ["Ga", 0.1666, 0.166, 0.5285], ["Ga", 0.3345, 0.5007, 0.5279], ["Ga", 0.5005, 0.8312, 0.5271], ["Ga", 0.4994, 0.334, 0.5281], ["Ga", 0.6681, 0.6666, 0.5284], ["Ga", 0.8359, 0.9999, 0.5289], ["Ga", 0.6691, 0.1681, 0.527], ["Ga", 0.8338, 0.501, 0.5269], ["Ga", 0.9998, 0.8333, 0.5286], ["Ga", 0.0001, 0.3329, 0.5268], ["N", 0.0, 0.5, 0.5144], ["N", 0.1667, 0.8333, 0.5144], ["N", 0.0, 0.0, 0.5144], ["N", 0.1667, 0.3333, 0.5144], ["N", 0.3333, 0.6667, 0.5144], ["N", 0.3333, 0.1667, 0.5144], ["N", 0.5, 0.5, 0.5144], ["N", 0.6667, 0.8333, 0.5144], ["N", 0.5, 0.0, 0.5144], ["N", 0.6667, 0.3333, 0.5144], ["N", 0.8333, 0.6667, 0.5144], ["N", 0.8333, 0.1667, 0.5144], ["Ga", 0.0, 0.5, 0.4739], ["Ga", 0.1667, 0.8333, 0.4739], ["Ga", 0.0, 0.0, 0.4739], ["Ga", 0.1667, 0.3333, 0.4739], ["Ga", 0.3333, 0.6667, 0.4739], ["Ga", 0.3333, 0.1667, 0.4739], ["Ga", 0.5, 0.5, 0.4739], ["Ga", 0.6667, 0.8333, 0.4739], ["Ga", 0.5, 0.0, 0.4739], ["Ga", 0.6667, 0.3333, 0.4739], ["Ga", 0.8333, 0.6667, 0.4739], ["Ga", 0.8333, 0.1667, 0.4739], ["N", 0.1667, 0.6667, 0.4606], ["N", 0.3333, 1.0, 0.4606], ["N", 0.1667, 0.1667, 0.4606], ["N", 0.3333, 0.5, 0.4606], ["N", 0.5, 0.8333, 0.4606], ["N", 0.5, 0.3333, 0.4606], ["N", 0.6667, 0.6667, 0.4606], ["N", 0.8333, 1.0, 0.4606], ["N", 0.6667, 0.1667, 0.4606], ["N", 0.8333, 0.5, 0.4606], ["N", 0.0, 0.8333, 0.4606], ["N", 1.0, 0.3333, 0.4606], ["Ga", 0.1667, 0.6667, 0.42], ["Ga", 0.3333, 1.0, 0.42], ["Ga", 0.1667, 0.1667, 0.42], ["Ga", 0.3333, 0.5, 0.42], ["Ga", 0.5, 0.8333, 0.42], ["Ga", 0.5, 0.3333, 0.42], ["Ga", 0.6667, 0.6667, 0.42], ["Ga", 0.8333, 1.0, 0.42], ["Ga", 0.6667, 0.1667, 0.42], ["Ga", 0.8333, 0.5, 0.42], ["Ga", 0.0, 0.8333, 0.42], ["Ga", 1.0, 0.3333, 0.42], ["N", 0.0, 0.5, 0.4068], ["N", 0.1667, 0.8333, 0.4068], ["N", 0.0, 0.0, 0.4068], ["N", 0.1667, 0.3333, 0.4068], ["N", 0.3333, 0.6667, 0.4068], ["N", 0.3333, 0.1667, 0.4068], ["N", 0.5, 0.5, 0.4068], ["N", 0.6667, 0.8333, 0.4068], ["N", 0.5, 0.0, 0.4068], ["N", 0.6667, 0.3333, 0.4068], ["N", 0.8333, 0.6667, 0.4068], ["N", 0.8333, 0.1667, 0.4068], ["Ga", 0.0, 0.5, 0.3662], ["Ga", 0.1667, 0.8333, 0.3662], ["Ga", 0.0, 0.0, 0.3662], ["Ga", 0.1667, 0.3333, 0.3662], ["Ga", 0.3333, 0.6667, 0.3662], ["Ga", 0.3333, 0.1667, 0.3662], ["Ga", 0.5, 0.5, 0.3662], ["Ga", 0.6667, 0.8333, 0.3662], ["Ga", 0.5, 0.0, 0.3662], ["Ga", 0.6667, 0.3333, 0.3662], ["Ga", 0.8333, 0.6667, 0.3662], ["Ga", 0.8333, 0.1667, 0.3662], ["N", 0.1667, 0.6667, 0.3529], ["N", 0.3333, 1.0, 0.3529], ["N", 0.1667, 0.1667, 0.3529], ["N", 0.3333, 0.5, 0.3529], ["N", 0.5, 0.8333, 0.3529], ["N", 0.5, 0.3333, 0.3529], ["N", 0.6667, 0.6667, 0.3529], ["N", 0.8333, 1.0, 0.3529], ["N", 0.6667, 0.1667, 0.3529], ["N", 0.8333, 0.5, 0.3529], ["N", 0.0, 0.8333, 0.3529], ["N", 1.0, 0.3333, 0.3529], ["H", 0.3333, 1.0, 0.3318], ["H", 0.1667, 0.1667, 0.3318], ["H", 0.3333, 0.5, 0.3318], ["H", 0.5, 0.8333, 0.3318], ["H", 0.6667, 0.6667, 0.3318], ["H", 0.6667, 0.1667, 0.3318], ["H", 0.8333, 0.5, 0.3318], ["H", 0.0, 0.8333, 0.3318], ["H", 1.0, 0.3333, 0.3318], ["Ga", 0.993, 0.4938, 0.9962], ["Ga", 0.1647, 0.8384, 0.0016], ["Ga", 0.0028, 0.0037, 0.004], ["Ga", 0.1784, 0.335, 0.9989], ["Ga", 0.3319, 0.6608, 0.9964], ["Ga", 0.3408, 0.1742, 0.9979], ["Ga", 0.5064, 0.5117, 0.0037], ["Ga", 0.6698, 0.8446, 0.9985], ["Ga", 0.4896, 0.9901, 0.9968], ["Ga", 0.6659, 0.3336, 0.005], ["Ga", 0.8368, 0.6713, 0.003], ["Ga", 0.8292, 0.1575, 0.0011], ["N", 0.162, 0.665, 0.0094], ["N", 0.3328, 0.002, 0.0134], ["N", 0.1751, 0.1694, 0.0137], ["N", 0.3332, 0.5031, 0.0153], ["N", 0.4956, 0.8294, 0.0117], ["N", 0.5032, 0.3393, 0.0138], ["N", 0.6763, 0.6815, 0.0142], ["N", 0.8339, 0.0011, 0.0156], ["N", 0.6615, 0.1615, 0.0107], ["N", 0.8332, 0.4982, 0.014], ["N", 0.004, 0.8377, 0.0157], ["N", 0.0016, 0.3289, 0.0106], ["Ga", 0.1667, 0.6659, 0.0523], ["Ga", 0.3334, 0.0007, 0.0535], ["Ga", 0.1691, 0.1683, 0.0538], ["Ga", 0.3324, 0.5007, 0.0543], ["Ga", 0.4987, 0.8316, 0.0525], ["Ga", 0.4986, 0.3333, 0.0545], ["Ga", 0.6684, 0.67, 0.0543], ["Ga", 0.8327, 0.9992, 0.055], ["Ga", 0.6653, 0.1641, 0.0538], ["Ga", 0.8348, 0.5005, 0.0545], ["Ga", 0.0014, 0.8343, 0.0552], ["Ga", 0.0015, 0.333, 0.0526], ["N", 0.0, 0.5, 0.0671], ["N", 0.1667, 0.8333, 0.0671], ["N", 0.0, 0.0, 0.0671], ["N", 0.1667, 0.3333, 0.0671], ["N", 0.3333, 0.6667, 0.0671], ["N", 0.3333, 0.1667, 0.0671], ["N", 0.5, 0.5, 0.0671], ["N", 0.6667, 0.8333, 0.0671], ["N", 0.5, 0.0, 0.0671], ["N", 0.6667, 0.3333, 0.0671], ["N", 0.8333, 0.6667, 0.0671], ["N", 0.8333, 0.1667, 0.0671], ["Ga", 0.0, 0.5, 0.1077], ["Ga", 0.1667, 0.8333, 0.1077], ["Ga", 0.0, 0.0, 0.1077], ["Ga", 0.1667, 0.3333, 0.1077], ["Ga", 0.3333, 0.6667, 0.1077], ["Ga", 0.3333, 0.1667, 0.1077], ["Ga", 0.5, 0.5, 0.1077], ["Ga", 0.6667, 0.8333, 0.1077], ["Ga", 0.5, 0.0, 0.1077], ["Ga", 0.6667, 0.3333, 0.1077], ["Ga", 0.8333, 0.6667, 0.1077], ["Ga", 0.8333, 0.1667, 0.1077], ["N", 0.1667, 0.6667, 0.1209], ["N", 0.3333, 1.0, 0.1209], ["N", 0.1667, 0.1667, 0.1209], ["N", 0.3333, 0.5, 0.1209], ["N", 0.5, 0.8333, 0.1209], ["N", 0.5, 0.3333, 0.1209], ["N", 0.6667, 0.6667, 0.1209], ["N", 0.8333, 1.0, 0.1209], ["N", 0.6667, 0.1667, 0.1209], ["N", 0.8333, 0.5, 0.1209], ["N", 0.0, 0.8333, 0.1209], ["N", 1.0, 0.3333, 0.1209], ["Ga", 0.1667, 0.6667, 0.1615], ["Ga", 0.3333, 1.0, 0.1615], ["Ga", 0.1667, 0.1667, 0.1615], ["Ga", 0.3333, 0.5, 0.1615], ["Ga", 0.5, 0.8333, 0.1615], ["Ga", 0.5, 0.3333, 0.1615], ["Ga", 0.6667, 0.6667, 0.1615], ["Ga", 0.8333, 1.0, 0.1615], ["Ga", 0.6667, 0.1667, 0.1615], ["Ga", 0.8333, 0.5, 0.1615], ["Ga", 0.0, 0.8333, 0.1615], ["Ga", 1.0, 0.3333, 0.1615], ["N", 0.0, 0.5, 0.1748], ["N", 0.1667, 0.8333, 0.1748], ["N", 0.0, 0.0, 0.1748], ["N", 0.1667, 0.3333, 0.1748], ["N", 0.3333, 0.6667, 0.1748], ["N", 0.3333, 0.1667, 0.1748], ["N", 0.5, 0.5, 0.1748], ["N", 0.6667, 0.8333, 0.1748], ["N", 0.5, 0.0, 0.1748], ["N", 0.6667, 0.3333, 0.1748], ["N", 0.8333, 0.6667, 0.1748], ["N", 0.8333, 0.1667, 0.1748], ["Ga", 0.0, 0.5, 0.2153], ["Ga", 0.1667, 0.8333, 0.2153], ["Ga", 0.0, 0.0, 0.2153], ["Ga", 0.1667, 0.3333, 0.2153], ["Ga", 0.3333, 0.6667, 0.2153], ["Ga", 0.3333, 0.1667, 0.2153], ["Ga", 0.5, 0.5, 0.2153], ["Ga", 0.6667, 0.8333, 0.2153], ["Ga", 0.5, 0.0, 0.2153], ["Ga", 0.6667, 0.3333, 0.2153], ["Ga", 0.8333, 0.6667, 0.2153], ["Ga", 0.8333, 0.1667, 0.2153], ["N", 0.1667, 0.6667, 0.2286], ["N", 0.3333, 1.0, 0.2286], ["N", 0.1667, 0.1667, 0.2286], ["N", 0.3333, 0.5, 0.2286], ["N", 0.5, 0.8333, 0.2286], ["N", 0.5, 0.3333, 0.2286], ["N", 0.6667, 0.6667, 0.2286], ["N", 0.8333, 1.0, 0.2286], ["N", 0.6667, 0.1667, 0.2286], ["N", 0.8333, 0.5, 0.2286], ["N", 0.0, 0.8333, 0.2286], ["N", 1.0, 0.3333, 0.2286], ["H", 0.3333, 1.0, 0.2497], ["H", 0.1667, 0.1667, 0.2497], ["H", 0.3333, 0.5, 0.2497], ["H", 0.5, 0.8333, 0.2497], ["H", 0.6667, 0.6667, 0.2497], ["H", 0.6667, 0.1667, 0.2497], ["H", 0.8333, 0.5, 0.2497], ["H", 0.0, 0.8333, 0.2497], ["H", 1.0, 0.3333, 0.2497], ["O", 0.5251, 0.5611, 0.968], ["Si", 0.599, 0.8377, 0.8927], ["Si", 0.2142, 0.9922, 0.6312], ["O", 0.8005, 0.2942, 0.7897], ["Nd", 0.1038, 0.2921, 0.8333], ["O", 0.9063, 0.6897, 0.9689], ["O", 0.6702, 0.014, 0.7042], ["O", 0.6058, 0.1767, 0.6684], ["O", 0.1246, 0.5481, 0.701], ["O", 0.2161, 0.8571, 0.6179], ["O", 0.951, 0.1662, 0.797], ["O", 0.8006, 0.7235, 0.8282], ["O", 0.5944, 0.5507, 0.8802], ["Si", 0.8922, 0.2324, 0.7764], ["Si", 0.4037, 0.6469, 0.8494], ["O", 0.3616, 0.4781, 0.8545], ["Si", 0.0049, 0.337, 0.6286], ["O", 0.1128, 0.1113, 0.9209], ["Si", 0.0121, 0.1751, 0.9103], ["Si", 0.1298, 0.4182, 0.6865], ["O", 0.2727, 0.4393, 0.7434], ["Si", 0.0553, 0.9828, 0.9427], ["O", 0.858, 0.3984, 0.9063], ["O", 0.7205, 0.5765, 0.9282], ["O", 0.6299, 0.4044, 0.6944], ["O", 0.5304, 0.5622, 0.7095], ["O", 0.8559, 0.0435, 0.9193], ["Si", 0.3729, 0.4983, 0.9529], ["O", 0.2391, 0.8295, 0.8728], ["O", 0.9092, 0.6958, 0.783], ["Nd", 0.8945, 0.8658, 0.874], ["Si", 0.4965, 0.4474, 0.8562], ["Si", 0.4378, 0.6047, 0.6909], ["O", 0.9234, 0.4298, 0.9619], ["O", 0.5136, 0.5462, 0.6196], ["O", 0.4141, 0.943, 0.9616], ["O", 0.8287, 0.4471, 0.6623], ["O", 0.0704, 0.5671, 0.8755], ["O", 0.0907, 0.1412, 0.7463], ["Si", 0.5924, 0.5843, 0.913], ["Si", 0.7111, 0.3279, 0.6822], ["O", 0.2291, 0.0517, 0.8677], ["Si", 0.4304, 0.1642, 0.739], ["O", 0.4749, 0.0632, 0.8647], ["O", 0.6518, 0.6621, 0.7829], ["O", 0.0736, 0.2837, 0.707], ["Si", 0.8847, 0.6804, 0.9364], ["Si", 0.637, 0.6532, 0.816], ["Nd", 0.5072, 0.9542, 0.6696], ["O", 0.0709, 0.9908, 0.622], ["O", 0.8704, 0.1923, 0.6195], ["O", 0.7861, 0.293, 0.708], ["O", 0.5276, 0.703, 0.6647], ["O", 0.3526, 0.1084, 0.7683], ["O", 0.6528, 0.8314, 0.62], ["O", 0.5622, 0.4916, 0.8255], ["O", 0.5591, 0.1319, 0.7368], ["Si", 0.2109, 0.5077, 0.7666], ["Si", 0.7206, 0.0289, 0.9361], ["O", 0.2582, 0.345, 0.9648], ["O", 0.7234, 0.5558, 0.7414], ["Si", 0.944, 0.5597, 0.8941], ["O", 0.9974, 0.6438, 0.9236], ["O", 0.8048, 0.1398, 0.7488], ["O", 0.2466, 0.9682, 0.8156], ["O", 0.9713, 0.4656, 0.6179], ["Si", 0.3476, 0.0285, 0.9473], ["O", 0.691, 0.3511, 0.6169], ["Si", 0.7027, 0.1445, 0.7246], ["Si", 0.8293, 0.3614, 0.8215], ["Si", 0.3527, 0.1192, 0.8011], ["Si", 0.8297, 0.4789, 0.6296], ["O", 0.5367, 0.7104, 0.8277], ["O", 0.9433, 0.843, 0.9252], ["O", 0.7145, 0.2643, 0.8449], ["O", 0.8608, 0.6299, 0.6193], ["O", 0.4493, 0.7307, 0.8785], ["O", 0.3162, 0.6065, 0.9599], ["Si", 0.2067, 0.9481, 0.6969], ["Si", 0.8943, 0.3391, 0.9342], ["O", 0.4273, 0.4894, 0.9214], ["O", 0.176, 0.9486, 0.9558], ["O", 0.8309, 0.8255, 0.7461], ["O", 0.397, 0.7128, 0.7065], ["O", 0.2935, 0.4728, 0.6797], ["O", 0.8089, 0.4951, 0.8186], ["Si", 0.3261, 0.9919, 0.8809], ["O", 0.244, 0.824, 0.7068], ["O", 0.5065, 0.1837, 0.8139], ["O", 0.2712, 0.193, 0.8173], ["O", 0.0226, 0.3547, 0.6616], ["O", 0.0533, 0.7134, 0.8312], ["O", 0.3455, 0.1363, 0.6193], ["O", 0.241, 0.4918, 0.7971], ["O", 0.0216, 0.3073, 0.9274], ["Si", 0.5498, 0.2059, 0.8468], ["O", 0.1519, 0.3705, 0.616], ["O", 0.2708, 0.6595, 0.8391], ["O", 0.256, 0.9781, 0.6642], ["O", 0.0303, 0.193, 0.8778], ["O", 0.4882, 0.2991, 0.8612], ["O", 0.0401, 0.3605, 0.7582], ["O", 0.3258, 0.0833, 0.7137], ["Si", 0.5175, 0.6854, 0.6304], ["O", 0.6416, 0.7487, 0.9142], ["Si", 0.1558, 0.6913, 0.8535], ["Si", 0.9026, 0.6609, 0.8163], ["Si", 0.1782, 0.0407, 0.8355], ["O", 0.4774, 0.3281, 0.7379], ["O", 0.6964, 0.9643, 0.9675], ["Si", 0.7837, 0.687, 0.7633], ["O", 0.9799, 0.0125, 0.9675], ["O", 0.3498, 0.0256, 0.9136], ["O", 0.8778, 0.6394, 0.878], ["O", 0.0203, 0.9976, 0.8356], ["O", 0.981, 0.3989, 0.8303], ["O", 0.4103, 0.1786, 0.9627], ["O", 0.0529, 0.9167, 0.7006], ["Nd", 0.9098, 0.9905, 0.7174], ["Si", 0.5924, 0.4654, 0.7213], ["O", 0.7543, 0.1885, 0.9421], ["Si", 0.243, 0.6839, 0.7176], ["Si", 0.1273, 0.2927, 0.7389], ["O", 0.7157, 0.8982, 0.8693], ["O", 0.5925, 0.9491, 0.9141], ["O", 0.2256, 0.6469, 0.7507], ["O", 0.3803, 0.695, 0.6208]]}, "structure_after_r2scan": {"lattice_angstrom": [[9.567, 5.524, 0.0], [-9.567, 5.524, 0.0], [0.0, 0.0, 48.249]], "sites_fractional": [["Ga", 0.9987, 0.4965, 0.5783], ["Ga", 0.1689, 0.8299, 0.5813], ["Ga", 0.0112, 0.9985, 0.5856], ["Ga", 0.169, 0.3358, 0.5804], ["Ga", 0.3348, 0.6655, 0.5828], ["Ga", 0.337, 0.167, 0.5829], ["Ga", 0.5029, 0.5044, 0.5835], ["Ga", 0.6721, 0.8345, 0.5825], ["Ga", 0.4991, 0.9974, 0.5743], ["Ga", 0.6666, 0.333, 0.58], ["Ga", 0.8375, 0.663, 0.5827], ["Ga", 0.8375, 0.1649, 0.5816], ["N", 0.1689, 0.6638, 0.5686], ["N", 0.3343, 0.0, 0.5668], ["N", 0.1698, 0.1672, 0.5693], ["N", 0.3369, 0.5019, 0.5681], ["N", 0.503, 0.8322, 0.5676], ["N", 0.4996, 0.3355, 0.5692], ["N", 0.6726, 0.6676, 0.5691], ["N", 0.8418, 0.9989, 0.5703], ["N", 0.6691, 0.1646, 0.5682], ["N", 0.8343, 0.4984, 0.5664], ["N", 0.0021, 0.8311, 0.5689], ["N", 0.9995, 0.3311, 0.5664], ["Ga", 0.1677, 0.6667, 0.5278], ["Ga", 0.3318, 0.0004, 0.5268], ["Ga", 0.1664, 0.1661, 0.5287], ["Ga", 0.3341, 0.5002, 0.5281], ["Ga", 0.5004, 0.8313, 0.5271], ["Ga", 0.4989, 0.3341, 0.5284], ["Ga", 0.6677, 0.6663, 0.5286], ["Ga", 0.8354, 0.9994, 0.5289], ["Ga", 0.6688, 0.168, 0.5271], ["Ga", 0.8336, 0.5009, 0.5269], ["Ga", 0.9993, 0.8331, 0.5286], ["Ga", 0.0002, 0.333, 0.5269], ["N", 0.0, 0.5, 0.5144], ["N", 0.1667, 0.8333, 0.5144], ["N", 0.0, 0.0, 0.5144], ["N", 0.1667, 0.3333, 0.5144], ["N", 0.3333, 0.6667, 0.5144], ["N", 0.3333, 0.1667, 0.5144], ["N", 0.5, 0.5, 0.5144], ["N", 0.6667, 0.8333, 0.5144], ["N", 0.5, 0.0, 0.5144], ["N", 0.6667, 0.3333, 0.5144], ["N", 0.8333, 0.6667, 0.5144], ["N", 0.8333, 0.1667, 0.5144], ["Ga", 0.0, 0.5, 0.4739], ["Ga", 0.1667, 0.8333, 0.4739], ["Ga", 0.0, 0.0, 0.4739], ["Ga", 0.1667, 0.3333, 0.4739], ["Ga", 0.3333, 0.6667, 0.4739], ["Ga", 0.3333, 0.1667, 0.4739], ["Ga", 0.5, 0.5, 0.4739], ["Ga", 0.6667, 0.8333, 0.4739], ["Ga", 0.5, 0.0, 0.4739], ["Ga", 0.6667, 0.3333, 0.4739], ["Ga", 0.8333, 0.6667, 0.4739], ["Ga", 0.8333, 0.1667, 0.4739], ["N", 0.1667, 0.6667, 0.4606], ["N", 0.3333, 1.0, 0.4606], ["N", 0.1667, 0.1667, 0.4606], ["N", 0.3333, 0.5, 0.4606], ["N", 0.5, 0.8333, 0.4606], ["N", 0.5, 0.3333, 0.4606], ["N", 0.6667, 0.6667, 0.4606], ["N", 0.8333, 1.0, 0.4606], ["N", 0.6667, 0.1667, 0.4606], ["N", 0.8333, 0.5, 0.4606], ["N", 0.0, 0.8333, 0.4606], ["N", 1.0, 0.3333, 0.4606], ["Ga", 0.1667, 0.6667, 0.42], ["Ga", 0.3333, 1.0, 0.42], ["Ga", 0.1667, 0.1667, 0.42], ["Ga", 0.3333, 0.5, 0.42], ["Ga", 0.5, 0.8333, 0.42], ["Ga", 0.5, 0.3333, 0.42], ["Ga", 0.6667, 0.6667, 0.42], ["Ga", 0.8333, 1.0, 0.42], ["Ga", 0.6667, 0.1667, 0.42], ["Ga", 0.8333, 0.5, 0.42], ["Ga", 0.0, 0.8333, 0.42], ["Ga", 1.0, 0.3333, 0.42], ["N", 0.0, 0.5, 0.4068], ["N", 0.1667, 0.8333, 0.4068], ["N", 0.0, 0.0, 0.4068], ["N", 0.1667, 0.3333, 0.4068], ["N", 0.3333, 0.6667, 0.4068], ["N", 0.3333, 0.1667, 0.4068], ["N", 0.5, 0.5, 0.4068], ["N", 0.6667, 0.8333, 0.4068], ["N", 0.5, 0.0, 0.4068], ["N", 0.6667, 0.3333, 0.4068], ["N", 0.8333, 0.6667, 0.4068], ["N", 0.8333, 0.1667, 0.4068], ["Ga", 0.0, 0.5, 0.3662], ["Ga", 0.1667, 0.8333, 0.3662], ["Ga", 0.0, 0.0, 0.3662], ["Ga", 0.1667, 0.3333, 0.3662], ["Ga", 0.3333, 0.6667, 0.3662], ["Ga", 0.3333, 0.1667, 0.3662], ["Ga", 0.5, 0.5, 0.3662], ["Ga", 0.6667, 0.8333, 0.3662], ["Ga", 0.5, 0.0, 0.3662], ["Ga", 0.6667, 0.3333, 0.3662], ["Ga", 0.8333, 0.6667, 0.3662], ["Ga", 0.8333, 0.1667, 0.3662], ["N", 0.1667, 0.6667, 0.3529], ["N", 0.3333, 1.0, 0.3529], ["N", 0.1667, 0.1667, 0.3529], ["N", 0.3333, 0.5, 0.3529], ["N", 0.5, 0.8333, 0.3529], ["N", 0.5, 0.3333, 0.3529], ["N", 0.6667, 0.6667, 0.3529], ["N", 0.8333, 1.0, 0.3529], ["N", 0.6667, 0.1667, 0.3529], ["N", 0.8333, 0.5, 0.3529], ["N", 0.0, 0.8333, 0.3529], ["N", 1.0, 0.3333, 0.3529], ["H", 0.3333, 1.0, 0.3318], ["H", 0.1667, 0.1667, 0.3318], ["H", 0.3333, 0.5, 0.3318], ["H", 0.5, 0.8333, 0.3318], ["H", 0.6667, 0.6667, 0.3318], ["H", 0.6667, 0.1667, 0.3318], ["H", 0.8333, 0.5, 0.3318], ["H", 0.0, 0.8333, 0.3318], ["H", 1.0, 0.3333, 0.3318], ["Ga", 0.9889, 0.4903, 0.9958], ["Ga", 0.1632, 0.8372, 0.0014], ["Ga", 0.9998, 0.0023, 0.0036], ["Ga", 0.1716, 0.3341, 0.9983], ["Ga", 0.3319, 0.6615, 0.997], ["Ga", 0.3381, 0.1728, 0.9985], ["Ga", 0.5019, 0.5075, 0.0036], ["Ga", 0.6684, 0.8479, 0.9999], ["Ga", 0.4856, 0.9916, 0.9964], ["Ga", 0.6644, 0.3339, 0.0046], ["Ga", 0.8332, 0.6712, 0.0023], ["Ga", 0.8204, 0.1498, 0.9987], ["N", 0.16, 0.6631, 0.0092], ["N", 0.3294, 0.0015, 0.0138], ["N", 0.1718, 0.1696, 0.0132], ["N", 0.3297, 0.501, 0.0151], ["N", 0.4939, 0.8321, 0.0119], ["N", 0.501, 0.3368, 0.0143], ["N", 0.6706, 0.6797, 0.0137], ["N", 0.8326, 0.0009, 0.0161], ["N", 0.6581, 0.1616, 0.011], ["N", 0.8317, 0.4996, 0.0135], ["N", 0.0017, 0.8361, 0.0153], ["N", 0.9941, 0.3248, 0.0102], ["Ga", 0.166, 0.6655, 0.0522], ["Ga", 0.3331, 0.0007, 0.0536], ["Ga", 0.1688, 0.1685, 0.0534], ["Ga", 0.3316, 0.5002, 0.0542], ["Ga", 0.4983, 0.8325, 0.0527], ["Ga", 0.4987, 0.3329, 0.0546], ["Ga", 0.6676, 0.6696, 0.054], ["Ga", 0.8328, 0.9999, 0.0551], ["Ga", 0.6652, 0.1641, 0.0533], ["Ga", 0.8347, 0.5006, 0.0541], ["Ga", 0.0011, 0.8343, 0.0549], ["Ga", 0.9997, 0.3316, 0.052], ["N", 0.0, 0.5, 0.0671], ["N", 0.1667, 0.8333, 0.0671], ["N", 0.0, 0.0, 0.0671], ["N", 0.1667, 0.3333, 0.0671], ["N", 0.3333, 0.6667, 0.0671], ["N", 0.3333, 0.1667, 0.0671], ["N", 0.5, 0.5, 0.0671], ["N", 0.6667, 0.8333, 0.0671], ["N", 0.5, 0.0, 0.0671], ["N", 0.6667, 0.3333, 0.0671], ["N", 0.8333, 0.6667, 0.0671], ["N", 0.8333, 0.1667, 0.0671], ["Ga", 0.0, 0.5, 0.1077], ["Ga", 0.1667, 0.8333, 0.1077], ["Ga", 0.0, 0.0, 0.1077], ["Ga", 0.1667, 0.3333, 0.1077], ["Ga", 0.3333, 0.6667, 0.1077], ["Ga", 0.3333, 0.1667, 0.1077], ["Ga", 0.5, 0.5, 0.1077], ["Ga", 0.6667, 0.8333, 0.1077], ["Ga", 0.5, 0.0, 0.1077], ["Ga", 0.6667, 0.3333, 0.1077], ["Ga", 0.8333, 0.6667, 0.1077], ["Ga", 0.8333, 0.1667, 0.1077], ["N", 0.1667, 0.6667, 0.1209], ["N", 0.3333, 1.0, 0.1209], ["N", 0.1667, 0.1667, 0.1209], ["N", 0.3333, 0.5, 0.1209], ["N", 0.5, 0.8333, 0.1209], ["N", 0.5, 0.3333, 0.1209], ["N", 0.6667, 0.6667, 0.1209], ["N", 0.8333, 1.0, 0.1209], ["N", 0.6667, 0.1667, 0.1209], ["N", 0.8333, 0.5, 0.1209], ["N", 0.0, 0.8333, 0.1209], ["N", 1.0, 0.3333, 0.1209], ["Ga", 0.1667, 0.6667, 0.1615], ["Ga", 0.3333, 1.0, 0.1615], ["Ga", 0.1667, 0.1667, 0.1615], ["Ga", 0.3333, 0.5, 0.1615], ["Ga", 0.5, 0.8333, 0.1615], ["Ga", 0.5, 0.3333, 0.1615], ["Ga", 0.6667, 0.6667, 0.1615], ["Ga", 0.8333, 1.0, 0.1615], ["Ga", 0.6667, 0.1667, 0.1615], ["Ga", 0.8333, 0.5, 0.1615], ["Ga", 0.0, 0.8333, 0.1615], ["Ga", 1.0, 0.3333, 0.1615], ["N", 0.0, 0.5, 0.1748], ["N", 0.1667, 0.8333, 0.1748], ["N", 0.0, 0.0, 0.1748], ["N", 0.1667, 0.3333, 0.1748], ["N", 0.3333, 0.6667, 0.1748], ["N", 0.3333, 0.1667, 0.1748], ["N", 0.5, 0.5, 0.1748], ["N", 0.6667, 0.8333, 0.1748], ["N", 0.5, 0.0, 0.1748], ["N", 0.6667, 0.3333, 0.1748], ["N", 0.8333, 0.6667, 0.1748], ["N", 0.8333, 0.1667, 0.1748], ["Ga", 0.0, 0.5, 0.2153], ["Ga", 0.1667, 0.8333, 0.2153], ["Ga", 0.0, 0.0, 0.2153], ["Ga", 0.1667, 0.3333, 0.2153], ["Ga", 0.3333, 0.6667, 0.2153], ["Ga", 0.3333, 0.1667, 0.2153], ["Ga", 0.5, 0.5, 0.2153], ["Ga", 0.6667, 0.8333, 0.2153], ["Ga", 0.5, 0.0, 0.2153], ["Ga", 0.6667, 0.3333, 0.2153], ["Ga", 0.8333, 0.6667, 0.2153], ["Ga", 0.8333, 0.1667, 0.2153], ["N", 0.1667, 0.6667, 0.2286], ["N", 0.3333, 1.0, 0.2286], ["N", 0.1667, 0.1667, 0.2286], ["N", 0.3333, 0.5, 0.2286], ["N", 0.5, 0.8333, 0.2286], ["N", 0.5, 0.3333, 0.2286], ["N", 0.6667, 0.6667, 0.2286], ["N", 0.8333, 1.0, 0.2286], ["N", 0.6667, 0.1667, 0.2286], ["N", 0.8333, 0.5, 0.2286], ["N", 0.0, 0.8333, 0.2286], ["N", 1.0, 0.3333, 0.2286], ["H", 0.3333, 1.0, 0.2497], ["H", 0.1667, 0.1667, 0.2497], ["H", 0.3333, 0.5, 0.2497], ["H", 0.5, 0.8333, 0.2497], ["H", 0.6667, 0.6667, 0.2497], ["H", 0.6667, 0.1667, 0.2497], ["H", 0.8333, 0.5, 0.2497], ["H", 0.0, 0.8333, 0.2497], ["H", 1.0, 0.3333, 0.2497], ["O", 0.5091, 0.5199, 0.9671], ["Si", 0.5816, 0.841, 0.8929], ["Si", 0.2025, 0.9873, 0.6314], ["O", 0.7838, 0.293, 0.7906], ["Nd", 0.0829, 0.284, 0.8326], ["O", 0.8858, 0.6979, 0.9672], ["O", 0.6569, 0.0149, 0.7052], ["O", 0.587, 0.1797, 0.6703], ["O", 0.1052, 0.5432, 0.7017], ["O", 0.2022, 0.8515, 0.6182], ["O", 0.933, 0.1634, 0.7975], ["O", 0.7788, 0.7213, 0.8292], ["O", 0.5789, 0.5512, 0.8783], ["Si", 0.8745, 0.2308, 0.7771], ["Si", 0.3844, 0.6481, 0.8499], ["O", 0.3399, 0.478, 0.8544], ["Si", 0.9984, 0.3328, 0.6287], ["O", 0.1016, 0.1203, 0.922], ["Si", 0.9974, 0.175, 0.9092], ["Si", 0.1134, 0.415, 0.6871], ["O", 0.2549, 0.4345, 0.745], ["Si", 0.0409, 0.9848, 0.9419], ["O", 0.8406, 0.4089, 0.9057], ["O", 0.7072, 0.5787, 0.9264], ["O", 0.6276, 0.4179, 0.6946], ["O", 0.5146, 0.5653, 0.7096], ["O", 0.843, 0.0468, 0.9198], ["Si", 0.3665, 0.4965, 0.9522], ["O", 0.2247, 0.8298, 0.8729], ["O", 0.8898, 0.704, 0.7833], ["Nd", 0.8727, 0.8737, 0.8728], ["Si", 0.4746, 0.4472, 0.855], ["Si", 0.421, 0.6068, 0.6912], ["O", 0.9208, 0.4323, 0.9611], ["O", 0.5049, 0.5461, 0.6205], ["O", 0.3991, 0.9455, 0.9621], ["O", 0.8202, 0.4439, 0.6625], ["O", 0.0518, 0.5712, 0.8747], ["O", 0.0711, 0.1373, 0.747], ["Si", 0.5802, 0.5864, 0.911], ["Si", 0.699, 0.331, 0.6829], ["O", 0.2064, 0.0464, 0.8671], ["Si", 0.4148, 0.1643, 0.7384], ["O", 0.4566, 0.0658, 0.8641], ["O", 0.6342, 0.6716, 0.7833], ["O", 0.0567, 0.281, 0.7078], ["Si", 0.87, 0.6871, 0.9347], ["Si", 0.6177, 0.6551, 0.8162], ["Nd", 0.4806, 0.9556, 0.6748], ["O", 0.0606, 0.9893, 0.6223], ["O", 0.8652, 0.1885, 0.6191], ["O", 0.7732, 0.2951, 0.7089], ["O", 0.508, 0.7066, 0.665], ["O", 0.3343, 0.1108, 0.7675], ["O", 0.6449, 0.8281, 0.6201], ["O", 0.5397, 0.491, 0.8243], ["O", 0.544, 0.1323, 0.7371], ["Si", 0.19, 0.5023, 0.7677], ["Si", 0.7101, 0.0391, 0.936], ["O", 0.2298, 0.3529, 0.9625], ["O", 0.7021, 0.5555, 0.743], ["Si", 0.9294, 0.5695, 0.8934], ["O", 0.9858, 0.6512, 0.9232], ["O", 0.7887, 0.139, 0.7494], ["O", 0.2305, 0.9675, 0.8149], ["O", 0.9657, 0.4621, 0.6181], ["Si", 0.3326, 0.0295, 0.9467], ["O", 0.686, 0.347, 0.617], ["Si", 0.6889, 0.1467, 0.7253], ["Si", 0.8132, 0.3625, 0.8222], ["Si", 0.3329, 0.1196, 0.8004], ["Si", 0.8238, 0.4754, 0.6299], ["O", 0.5186, 0.7117, 0.8287], ["O", 0.93, 0.85, 0.9231], ["O", 0.6938, 0.271, 0.8453], ["O", 0.8545, 0.6259, 0.6194], ["O", 0.4309, 0.7303, 0.8793], ["O", 0.3442, 0.6279, 0.9605], ["Si", 0.187, 0.9444, 0.6971], ["Si", 0.8827, 0.3469, 0.9322], ["O", 0.4163, 0.4954, 0.9202], ["O", 0.161, 0.949, 0.9546], ["O", 0.8074, 0.8256, 0.7449], ["O", 0.3769, 0.7118, 0.7074], ["O", 0.2776, 0.4723, 0.6804], ["O", 0.7981, 0.4991, 0.8182], ["Si", 0.3084, 0.9926, 0.8803], ["O", 0.2199, 0.8179, 0.7079], ["O", 0.4866, 0.186, 0.8132], ["O", 0.2472, 0.1889, 0.8168], ["O", 0.01, 0.3491, 0.6617], ["O", 0.0374, 0.7188, 0.8309], ["O", 0.3358, 0.1305, 0.6198], ["O", 0.2157, 0.4837, 0.7984], ["O", 0.0064, 0.3133, 0.9233], ["Si", 0.5288, 0.2084, 0.8461], ["O", 0.1455, 0.3638, 0.6167], ["O", 0.255, 0.6642, 0.8388], ["O", 0.24, 0.9708, 0.6645], ["O", 0.0106, 0.1743, 0.8765], ["O", 0.4616, 0.2973, 0.8603], ["O", 0.0216, 0.3577, 0.7588], ["O", 0.3133, 0.078, 0.713], ["Si", 0.5067, 0.686, 0.6307], ["O", 0.6324, 0.7515, 0.9124], ["Si", 0.1393, 0.6951, 0.8529], ["Si", 0.885, 0.6652, 0.8163], ["Si", 0.1571, 0.0346, 0.8347], ["O", 0.4597, 0.3268, 0.736], ["O", 0.7001, 0.9922, 0.9694], ["Si", 0.7635, 0.6922, 0.7634], ["O", 0.9638, 0.0061, 0.9676], ["O", 0.3356, 0.0274, 0.9131], ["O", 0.8664, 0.6538, 0.8781], ["O", 0.9987, 0.9886, 0.8343], ["O", 0.9605, 0.3909, 0.8321], ["O", 0.3936, 0.179, 0.9622], ["O", 0.0364, 0.9214, 0.7003], ["Nd", 0.8963, 0.9961, 0.7176], ["Si", 0.5781, 0.469, 0.7212], ["O", 0.7405, 0.198, 0.9397], ["Si", 0.2214, 0.6788, 0.7186], ["Si", 0.1095, 0.2895, 0.7398], ["O", 0.6956, 0.9113, 0.8693], ["O", 0.5758, 0.9457, 0.9164], ["O", 0.2051, 0.6414, 0.7516], ["O", 0.3695, 0.6922, 0.6201]]}, "definitions": "The barrier for holes is the channel's valence edge less the insulator's, and that for electrons is the insulator's conduction edge less the channel's. By our own rule, the glass's valence edge passes over one filled level for every 20 anions, which in oxides usually puts it 0.2 to 0.7 eV under the highest, and with nitrogen can put it further. Its conduction edge passes over up to as many empty levels that are spread over fewer than ten atoms.", "run_times": ["r²SCAN and HSE06 on the channel's crystal in our DFT code (4 atoms): 11 s on 16 vCPUs (Intel Xeon).", "melt, quench and vibrations of the glass with PET-MAD, 6 runs (115 atoms): 2,037 to 2,309 s each on 4 vCPUs (AMD EPYC).", "r²SCAN relaxation of the glass in our DFT code, 6 runs (115 atoms): 289 to 580 s each on 16 vCPUs (Intel Xeon).", "levels of the glass in our DFT code, once with HSE06 and twice with dielectric-dependent PBE0, 6 runs (115 atoms): 316 to 948 s each on 16 vCPUs (Intel Xeon).", "melt and quench of the insulator on the channel with PET-MAD, 10 runs (295 atoms): 845 to 1,666 s each on 16 vCPUs (AMD EPYC, Intel Xeon).", "r²SCAN relaxation of the stack in our DFT code, 10 runs (385 atoms): 523 to 1,460 s each on 16 vCPUs (Intel Xeon)."]}